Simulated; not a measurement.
{"formula": "TiVMo6", "space_group": "P4/mmm", "property": "Bader charges", "method": {"name": "r²SCAN, with Bader's analysis of the density", "program": "our DFT code", "known_error": "In our tests on over 100 crystals, our DFT code's and VASP's mean charges of an element differed by 0.01 e in the median, and by about 0.3 e at most, in perchlorates, where our DFT code's match a calculation with all the electrons."}, "notes": ["Sites are numbered by element in the order of the structure's list, and are given only where an element's atoms differ by 0.05 e or more.", "A Bader charge is not an oxidation state: in a salt it's usually smaller, and in an alloy it also counts how the atoms share the space.", "Our own script averages the atoms' charges, and gives any maximum of the density on a bond between two like atoms of a non-metal or metalloid to those atoms.", "Electrons between the atoms, as in an electride, count as an atom's unless the density has a maximum there."], "values": {"mean_charges_e": {"Ti": 1.17, "V": 0.73, "Mo": -0.32}, "charges_of_unlike_sites_e": {"Mo1": -0.15, "Mo2": -0.23, "Mo3": -0.38}, "mean_basin_volumes_Å3": {"Ti": 9.8, "V": 10.8, "Mo": 16.9}}, "structure": {"cell": {"a": 4.422, "c": 6.248}, "sites": [["Ti", "1a", 0, 0, 0], ["V", "1d", 0.5, 0.5, 0.5], ["Mo", "1b", 0, 0, 0.5], ["Mo", "1c", 0.5, 0.5, 0], ["Mo", "4i", 0, 0.5, 0.2535]], "relaxed_in": "r²SCAN", "starting_structure": "a calculated one from the Open Quantum Materials Database"}, "ground_state": {"method": "r²SCAN", "program": "our DFT code", "energy_above_hull_meV_per_atom": 26, "magnetic_order": "none"}, "run_times": {"this_property": ["Our DFT code, r²SCAN single point with Bader charges (8 atoms, 720 k-points): 35 s on 4 vCPUs (AMD EPYC)."]}}